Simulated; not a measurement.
{"formula": "La2BiInO7", "space_group": "Imma", "property": "Seebeck coefficient against doping and temperature", "of": {"carriers": "holes"}, "method": {"name": "Boltzmann equation at a constant relaxation time, on r²SCAN's bands with spin–orbit coupling", "program": "The DFT code and BoltzTraP2 26.3.1", "known_error": "In our only tests with gaps over 1 eV in r²SCAN, on three oxides and TiCoSb, whose gaps reach 2.2 eV, it fell short of all 14 measured coefficients, typically by a third."}, "notes": ["BoltzTraP2 interpolated the bands from 97 k-points that symmetry leaves distinct, and misses further points near the edges by about 1 meV.", "Each mass is that of one parabolic band with as many holes and the same conductivity or Seebeck coefficient.", "The values without an axis are for grains of all orientations side by side.", "While one sign of carrier conducts, the coefficient depends on how the relaxation time changes with energy, and not on its length. The second set of values has scattering in proportion to the density of states, which in doped crystals missed measurements by more, nearly always falling short, and sometimes had the wrong sign.", "The highest power factor is sought among the dopings of 10¹⁷ to 10²¹ per cm³ that give the coefficient the carriers' own sign, and leave the Fermi level within 0.5 eV of the gap.", "Doping only moves the Fermi level in the static crystal's bands, which is crude at 10²¹ per cm³. Phonon drag and polarons are left out, and whether the crystal can be so doped or so heated isn't calculated.", "The remaining notes are on the crystal's structure and ground state.", "The gap of an oxide of Zn, Cd, In or tetravalent Sn in r²SCAN is often half the real one."], "caution": "Some of these results are doubtful; see the notes after them.", "structure": {"cell": {"a": 7.649, "b": 7.818, "c": 10.889}, "sites": [["La", "4a", 0, 0, 0], ["La", "4c", 0.25, 0.25, 0.25], ["Bi", "4b", 0, 0, 0.5], ["In", "4d", 0.25, 0.25, 0.75], ["O", "4e", 0, 0.25, 0.1264], ["O", "4e", 0, 0.25, 0.4209], ["O", "4e", 0, 0.25, 0.8427], ["O", "16j", 0.2043, 0.033, 0.6255]], "relaxed_in": "r²SCAN", "starting_structure": "a guess, made by putting other elements into another crystal's structure, and relaxing or resizing it with learned potentials"}, "values": {"net_doping_per_cm3": [1e+18, 1e+19, 1e+20, 1e+21], "seebeck_coefficient_microvolt_per_K": {"300 K": [550, 353, 172, 55], "600 K": [648, 450, 257, 88], "900 K": [696, 499, 303, 118]}, "seebeck_coefficient_with_scattering_by_density_of_states_microvolt_per_K": {"300 K": [486, 291, 114, 16], "600 K": [580, 383, 191, 39], "900 K": [622, 438, 242, 65]}, "seebeck_coefficient_by_axis_microvolt_per_K": {"a": {"300 K": [552, 356, 174, 58], "600 K": [652, 454, 261, 91], "900 K": [698, 501, 305, 116]}, "b": {"300 K": [536, 340, 155, 16], "600 K": [618, 420, 225, 57], "900 K": [670, 476, 280, 110]}, "c": {"300 K": [563, 367, 187, 70], "600 K": [668, 470, 277, 99], "900 K": [711, 517, 320, 130]}}, "conductivity_over_relaxation_time_1e18_per_ohm_m_s": {"300 K": [0.021, 0.21, 2.0, 14], "600 K": [0.017, 0.17, 1.6, 12], "900 K": [0.013, 0.13, 1.3, 9.7]}, "conductivity_over_relaxation_time_by_axis_1e18_per_ohm_m_s": {"a": {"300 K": [0.04, 0.4, 3.8, 29], "600 K": [0.033, 0.33, 3.2, 25], "900 K": [0.026, 0.26, 2.5, 20]}, "b": {"300 K": [0.015, 0.14, 1.3, 5.9], "600 K": [0.0099, 0.098, 0.91, 4.9], "900 K": [0.0067, 0.066, 0.63, 4.1]}, "c": {"300 K": [0.0078, 0.078, 0.77, 7.6], "600 K": [0.0073, 0.073, 0.73, 6.4], "900 K": [0.0062, 0.062, 0.61, 5.1]}}, "undoped_seebeck_coefficient_microvolt_per_K": {"900 K": -491}, "undoped_seebeck_coefficient_with_scattering_by_density_of_states_microvolt_per_K": {"900 K": -769}, "undoped_seebeck_coefficient_by_axis_microvolt_per_K": {"a": {"900 K": -266}, "b": {"900 K": -649}, "c": {"900 K": -673}}, "undoped_conductivity_over_relaxation_time_1e18_per_ohm_m_s": {"900 K": 0.001}, "undoped_conductivity_over_relaxation_time_by_axis_1e18_per_ohm_m_s": {"a": {"900 K": 0.0013}, "b": {"900 K": 0.00085}, "c": {"900 K": 0.00089}}, "undoped_carriers_of_each_sign_per_cm3": {"900 K": 1.6e+16}, "fermi_level_below_the_valence_band_top_eV": {"300 K": [-0.1, -0.04, 0.03, 0.18], "600 K": [-0.26, -0.14, -0.02, 0.16], "900 K": [-0.46, -0.28, -0.1, 0.12]}, "conductivity_mass_in_electron_masses": {"300 K": [1.4, 1.4, 1.4, 2.0], "600 K": [1.7, 1.7, 1.7, 2.3], "900 K": [2.2, 2.2, 2.2, 2.9]}, "seebeck_mass_in_electron_masses": {"300 K": [1.6, 1.6, 1.6, 1.8], "600 K": [1.7, 1.7, 1.7, 1.5], "900 K": [1.6, 1.6, 1.6, 1.5]}, "highest_power_factor_over_relaxation_time_1e10_W_per_m_K2_s": {"300 K": 6.0, "600 K": 13, "900 K": 16}, "doping_at_that_power_factor_per_cm3": {"300 K": 2e+20, "600 K": 3e+20, "900 K": 4e+20}, "seebeck_coefficient_at_that_power_factor_microvolt_per_K": {"300 K": 130, "600 K": 163, "900 K": 184}, "gap_of_these_bands_eV": 1.39}, "ground_state": {"method": "r²SCAN", "program": "dft", "energy_above_hull_meV_per_atom": 0, "magnetic_order": "none"}, "notes_on_the_results": {"notes": ["The bands have a gap of 1.39 eV, against a gap of 1.37 eV without spin–orbit coupling. r²SCAN puts empty f bands too low and filled ones too high, so these results would be unreliable if the narrow f bands of La lay near a band edge, which this calculation doesn't tell.", "Within 0.3 eV of their top, the valence bands have maxima at Γ (one valley).", "At 900 K and light doping, the undoped crystal's own electrons and holes shrink the second set's values, which then hang on the gap.", "The undoped values hang on the gap, and the coefficient above all on the assumption that electrons and holes have the same relaxation time. At 900 K they hold only for a perfect crystal, since a real one's defects can outnumber so few carriers. At 300 and 600 K the gap is too wide for the sums to give them."]}, "run_times": {"this_property": ["r²SCAN+SOC single point with band energies, 3 runs (22 atoms, 3×3×3 k-mesh): from 29 s (bands at 27 k-points) to 50 s (bands at 31 k-points) on 16 vCPUs, summing to 1.8 min.", "BoltzTraP2, band interpolation and Boltzmann transport (22 atoms, 11 bands, 97 irreducible k-points): 4 s on 4 vCPUs (AMD EPYC).", "BoltzTraP2, band interpolation and search for valleys (22 atoms, 11 bands, 97 irreducible k-points): 2 s on 4 vCPUs (AMD EPYC).", "Together these used 30 vCPU-minutes."]}}